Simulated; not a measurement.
{"formula": "CsRe3S4Br2", "space_group": "P2_1/c", "property": "refractive index and optical absorption", "method": {"name": "r²SCAN+rVV10 by independent particles, moved to HSE06's gap, without excitons, local fields, phonons or spin–orbit coupling", "program": "dft", "known_error": "In our tests on 54 crystals with direct gaps over 1.2 eV, it missed the refractive index measured below the gap by 3% on average, while Abbe numbers were about a quarter too high, and absorption near the edge was often only half the measured."}, "notes": ["If p, d or f levels of Re form a band edge, spin–orbit coupling mixes them, which can brighten a weak or forbidden transition, though not one that parity forbids.", "The onsets share the error of HSE06's gap. We have no test on such crystals, and in our tests on other compounds of early transition metals HSE06 was usually wider than the measured gap, mostly an edge of absorption, by 0.4 to 1.0 eV.", "Coordinates of k are in the reciprocal axes of the conventional cell.", "The remaining notes are on the crystal's structure and ground state.", "The gap in r²SCAN+rVV10 is typically 20 to 30% too narrow, by our tests."], "caution": "Some of these results are doubtful; see the notes after them.", "values": {"refractive_index_at_long_wavelengths": 2.6, "electronic_permittivity": 6.75, "refractive_index_at_589_nm": 2.83, "refractive_index_at_589_nm_by_polarisation": {"along b": 2.75, "at 36° from c": 2.79, "at 12° from a": 2.94}, "birefringence_at_long_wavelengths": 0.117, "birefringence_at_589_nm": 0.197, "abbe_number": 7.4, "onset_of_direct_absorption_at_1_per_μm_eV": 2.81, "onset_above_band_gap_eV": 0.18, "onset_of_direct_absorption_at_10_per_μm_eV": 2.88, "direct_absorption_at_589_nm_per_μm": 0, "efficiency_of_an_ideal_solar_cell_0.5_μm_thick_by_direct_absorption_percent": 6.6}, "structure": {"cell": {"a": 6.374, "b": 18.376, "c": 9.81, "beta": 114.3}, "sites": [["Cs", "4e", 0.0524, 0.1913, 0.0632], ["Re", "4e", 0.1411, 0.5818, 0.1058], ["Re", "4e", 0.1761, 0.0586, 0.6578], ["Re", "4e", 0.2175, 0.0061, 0.4253], ["S", "4e", 0.0911, 0.5264, 0.3145], ["S", "4e", 0.1717, 0.6225, 0.8811], ["S", "4e", 0.2362, 0.1342, 0.4761], ["S", "4e", 0.499, 0.017, 0.3104], ["Br", "4e", 0.3253, 0.6992, 0.2431], ["Br", "4e", 0.4145, 0.141, 0.874]], "relaxed_in": "r²SCAN+rVV10", "starting_structure": "a measured one from the Crystallography Open Database"}, "ground_state": {"method": "r²SCAN+rVV10", "program": "dft", "energy_above_hull_meV_per_atom": 0, "magnetic_order": "none"}, "notes_on_the_results": {"notes": ["Every transition is moved up by 0.61 eV, which makes the least direct gap 2.76 eV, as in HSE06. The band gap in HSE06 is 2.63 eV, and without phonons nothing is absorbed between the two.", "The transition across r²SCAN+rVV10's least direct gap, at a point near k = (0.44, 0.08, −0.46), is weak: its Kane energy 2|p|²/m is 0.04 eV, as a mean over polarisations. Several states lie at each end, and the Kane energy is summed over those at one end. The first transition at that point whose mean Kane energy is 1 eV or more lies 0.42 eV higher.", "The polarisations' onsets lie close together: their spread, from where one reaches 1 per μm to where all do, is 0.05 eV.", "Up to 10 eV, the mean ε₂, smoothed by 0.1 eV, has peaks of 10 at 4.1 eV and 7.8 at 6.3 eV.", "Sunlight (AM1.5G) offers 4.7 mA/cm² above the band gap of 2.63 eV, of which a film 500 nm thick on a mirror, with no reflection at its front, absorbs 3.1 by direct transitions. With only the radiative loss of a perfect absorber with that gap, a film's efficiency would be 6.6%.", "Spin–orbit coupling, which is left out, narrows the least direct gap by 0.10 eV, and may move the onsets by as much. The Abbe number would be lower, with the edge so near to blue light."]}, "run_times": {"this_property": ["HSE06 single point with band energies (40 atoms, 6 k-points, bands at 8 k-points): 48 s on 32 vCPUs (AMD EPYC).", "r²SCAN+rVV10 single point with independent-particle optics (40 atoms, 24 k-points, 432 bands, k·p interpolation between the k-points): 99 s on 16 vCPUs (AMD EPYC).", "r²SCAN+rVV10 single point with independent-particle optics (40 atoms, 24 k-points, 1 k-point for the optics, 130 empty bands): 59 s on 16 vCPUs (AMD EPYC).", "Together these used 68 vCPU-minutes."]}}